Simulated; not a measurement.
{"formula": "Rb2AgNbS4", "space_group": "Fddd", "property": "point defect", "of": {"defect": "Ag on Nb's site"}, "method": {"name": "DD-RSH-CAM supercell at one k-point, with the atoms held where r²SCAN+rVV10 left them after a search in PBEsol, and corrected for its size", "program": "VASP 6.6.1, with our DFT code for the band gap and the permittivities, and pydefect 0.10.1 for the correction"}, "notes": ["Charges from +2 to −4 were calculated, in a supercell of 48 atoms whose images lie 11.1 Å apart. There, at one mean-value k-point, away from Γ, VASP relaxed 25 defect structures with PBEsol, and then, with r²SCAN+rVV10, the best at each charge that the defect held. A relaxation stops, often at its first step in the second functional, once it is predicted to gain under 4 meV more in the first or 8 meV in the second, and that gain is counted. One that runs out of steps may have up to 50 meV left. The size correction (after Kumagai and Oba) uses a static permittivity of 5.6 to 7.9 by axis.", "Where Ag has a partly filled d or f shell, its levels are less sure, since its structures and spins come from semilocal functionals, and a hybrid too can misplace such a shell.", "Each charge's spin was chosen at a k-point that splits degenerate levels, and in PBEsol unless another came close there, so a higher one may be the true one. Only the nearest neighbours are listed, so longer bonds may be left out.", "The remaining notes are on the crystal's structure and ground state.", "r²SCAN+rVV10 puts Cu's and Ag's filled d levels too high, so such a compound's gap is typically 0.6 to 1.1 eV too narrow, and can close."], "caution": "Some of these results are doubtful; see the notes after them.", "structure": {"origin_choice": 2, "cell": {"a": 5.906, "b": 13.459, "c": 23.266}, "sites": [["Rb", "16g", 0.125, 0.125, 0.4443], ["Ag", "8a", 0.125, 0.125, 0.125], ["Nb", "8b", 0.125, 0.125, 0.625], ["S", "32h", 0.0917, 0.2737, 0.9322]], "relaxed_in": "r²SCAN+rVV10", "starting_structure": "a measured one from the Crystallography Open Database"}, "values": {"host_band_gap_eV": 4.22, "stable_charges": [1, 0, -1, -2], "transition_levels": [{"charges": "+1/0", "above_valence_band_eV": 1.01, "below_conduction_band_eV": 3.21}, {"charges": "0/-1", "above_valence_band_eV": 1.72, "below_conduction_band_eV": 2.5}, {"charges": "-1/-2", "above_valence_band_eV": 2.93, "below_conduction_band_eV": 1.29}]}, "ground_state": {"method": "r²SCAN+rVV10", "program": "our DFT code", "energy_above_hull_meV_per_atom": 0, "magnetic_order": "none"}, "notes_on_the_results": {"notes": ["VASP then ran DD-RSH-CAM on seven of the defect's structures and on the perfect cell, with the atoms held. Those are the states that were stable in r²SCAN or might become so, with any other spin that lay lowest in PBEsol but that neither of the two could hold, and the hybrid hasn't tested any other charge. The valence-band top is the perfect cell's highest level, moved by r²SCAN's step from its k-point to the true top, and the gap of 4.2 eV is DD-RSH-CAM's by our DFT code. DD-RSH-CAM's share of exact exchange falls from 100% at short range to 25% at long range, which is the inverse of the crystal's electronic permittivity, and is half way between at 0.4 Å. Where a band edge is made of d levels whose shell isn't full, DD-RSH-CAM's gap can be far too wide: by 1 to 3 eV in the monoxides from MnO to NiO (Liu et al., 2020, J. Phys.: Condens. Matter 32, 015502). In our tests it is 0.7 eV too wide in TiO₂, whose shell is empty, and in LiCoO₂, whose cobalt has no moment, it is 6.5 eV where HSE06 gives 4.2.", "As the Fermi level rises through the gap, the defect's charge goes from +1 to 0, then −1, then −2. (+1/0) lies 1.01 eV above the valence-band top and 3.21 eV below the conduction-band bottom. (0/−1) lies 1.72 eV above the valence-band top and 2.50 eV below the conduction-band bottom. (−1/−2) lies 2.93 eV above the valence-band top and 1.29 eV below the conduction-band bottom.", "Counting from the valence-band top, the study from r²SCAN+rVV10's energies, in HSE06's gap of 3.1 eV, has (+1/0) at 0.41 eV; (0/−1) unsettled at 1.25 eV; (−1/−2) at 2.66 eV. That puts (+1/0) 2.72 eV and (−1/−2) 0.47 eV below HSE06's conduction-band bottom. That study's energy at a charge of −1 isn't plain r²SCAN's, whose self-interaction tends to spread a carrier. The trapped hole's energy is taken from its orbital, as calculated in the same structure without that carrier.", "At a charge of −2, it has 4 S at 2.42 to 2.75 Å and 1 Ag at 2.92 Å, where Nb had 4 S at 2.29 Å and 1 Ag at 2.95 Å, and lies 0.9 Å off the site, and 2 S atoms have moved 0.8 to 0.9 Å off their sites, and two S have formed a bond of 2.15 Å. At a charge of −1, with one unpaired electron and 86% of the atoms' spin on three S and one Ag, it has 3 S at 2.34 to 2.44 Å, where Nb had 4 S at 2.29 Å (of which 1 S is now 2.94 Å away), and lies 0.8 Å off the site, and one S atom has moved 1.1 Å off its site, and two S have formed a bond of 2.11 Å. At a charge of 0, it has 3 S at 2.29 to 2.38 Å, where Nb had 4 S at 2.29 Å (of which 1 S is now 3.11 Å away), and lies 0.8 Å off the site, and one S atom has moved 1.4 Å off its site, and two S have formed a bond of 2.04 Å. At a charge of +1, with one unpaired electron and 72% of the atoms' spin on three S, it has 3 S at 2.27 to 2.38 Å, where Nb had 4 S at 2.29 Å (of which 1 S is now 3.21 Å away), and lies 1.0 Å off the site, and one S atom has moved 1.5 Å off its site, and two S have formed a bond of 2.00 Å.", "At a charge of +1, DD-RSH-CAM leaves a force of 1.1 eV/Å, net of any in the perfect cell, on an atom, so that state might gain up to some tenths of an eV by relaxing. With self-interaction taken out, the study in r²SCAN traps a hole 2.66 eV from the valence-band top, at a charge of −1. Methods can differ by half an eV or more on such a carrier, even on one structure."], "on_the_method": {"known_error": "This sort of defect wasn't checked systematically, but donors' levels deeper than 0.1 eV were 0.4 eV from measured ones on average, and anion vacancies' 0.2 eV."}}, "run_times": {"this_property": ["Our DFT code, r²SCAN DFPT permittivity and Born charges with their ground state (16 atoms, 40 k-points, further k-points of its own for the field's response): 16 s on 16 vCPUs (AMD EPYC).", "Our DFT code, RPA@r²SCAN dielectric matrix at one q-point with its ground state (16 atoms, 3 k-points, 1,929 empty bands, 150 eV screening cutoff): 88 s on 16 vCPUs (AMD EPYC).", "Our DFT code, DD-RSH-CAM single point (16 atoms, 24 k-points): 1.9 min on 16 vCPUs (AMD EPYC).", "Our DFT code, DD-RSH-CAM's screened stand-in single point with band energies (16 atoms, 24 k-points, bands at 2 k-points): 2.1 min on 16 vCPUs (AMD EPYC).", "Our DFT code, r²SCAN single point, 2 runs (16 atoms): 11 s (20 k-points) and 24 s (120 k-points) on 4 vCPUs (AMD EPYC).", "Our DFT code, r²SCAN single point with band energies (16 atoms, 20 k-points, bands at 64 k-points): 11 s on 16 vCPUs (AMD EPYC).", "Our DFT code, r²SCAN single point with band energies (16 atoms, 20 k-points, bands at 20 k-points): 22 s on 4 vCPUs (AMD EPYC).", "Our DFT code, HSE06 single point with band energies (16 atoms, 24 k-points, bands at 2 k-points): 3.4 min on 16 vCPUs (AMD EPYC).", "Our DFT code, r²SCAN single point with band energies (16 atoms, 75 k-points, bands at 4 k-points): 19 s on 4 vCPUs (AMD EPYC).", "Our DFT code, r²SCAN DFPT Γ-point phonons, permittivity and Born charges with their ground state (16 atoms, 40 k-points, further k-points of its own for the field's response): 55 s on 16 vCPUs (AMD EPYC).", "pydefect, finite-size charge corrections, 40 runs: 2 to 6 s each on 4 vCPUs, summing to 1.9 min.", "Its runs, timed or not, include those on the perfect crystal, and the semilocal search for the defect's structures."]}}